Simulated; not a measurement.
{"formula": "LaYbOs2Si2", "space_group": "P4mm", "property": "electric field gradients and quadrupole couplings", "method": {"name": "r²SCAN", "program": "dft", "known_error": "These runs use's own PAW data, which differ from the ground state's."}, "notes": ["The gradients are for atoms at rest. Vzz is the tensor's principal value of largest size. A coupling is the size of eQVzz/h, for the isotope's tabulated quadrupole moment Q (Stone, IAEA, INDC(NDS)-0833, 2021). A site's number counts its element's sites in the structure's order.", "Spin–orbit coupling is left out, which can move the gradients at and beside Yb and Os. In our tests it moved some heavy elements' by next to nothing, and Bi's in Bi₂Se₃ by over half.", "We haven't compared a gradient at Os with measurement, so the known error doesn't cover it.", "The remaining notes are on the crystal's structure and ground state.", "r²SCAN binds trivalent Yb too weakly, by about 0.6 eV for each Yb atom beyond its usual error, and divalent YbCl₂ by 0.4, in our tests against measurement. It also puts Yb's filled 4f levels too high, which narrows the gap of a compound of divalent Yb or closes it."], "caution": "Some of these results are doubtful; see the notes after them.", "structure": {"cell": {"a": 4.251, "c": 6.802}, "sites": [["La", "1a", 0, 0, 0], ["Yb", "1b", 0.5, 0.5, 0.3585], ["Os", "2c", 0.5, 0, 0.665], ["Si", "1a", 0, 0, 0.4955], ["Si", "1b", 0.5, 0.5, 0.84]], "relaxed_in": "r²SCAN", "starting_structure": "a calculated one from the Open Quantum Materials Database"}, "values": {"sites": {"La": {"Vzz_1e21_V_per_m2": -9.22, "asymmetry": 0.0, "isotope": "139La", "quadrupole_coupling_size_MHz": 45.9, "highest_NQR_line_MHz": 9.85}, "Yb": {"Vzz_1e21_V_per_m2": null}, "Os": {"Vzz_1e21_V_per_m2": 22.4, "asymmetry": 0.15, "Vzz_axis": "along c", "isotope": "189Os", "quadrupole_coupling_size_MHz": 465, "highest_NQR_line_MHz": 234}, "Si1": {"Vzz_1e21_V_per_m2": 0.33, "asymmetry": 0.0}, "Si2": {"Vzz_1e21_V_per_m2": 0.39, "asymmetry": 0.0}}}, "ground_state": {"method": "r²SCAN", "program": "dft", "energy_above_hull_meV_per_atom": 4, "magnetic_order": "none"}, "notes_on_the_results": {"notes": ["In 10²¹ V/m², Vzz comes out as −7.36 (asymmetry 0.00) at Yb. That isn't given as a value, since the f shell may be partly filled, and this calculation can't be relied on for which of its orbitals are filled.", "By Löwdin's projections in the DFT code, Os's d orbitals hold 7.23 electrons, and dxy + dx²−y² − (dxz + dyz)/2 − dz² is −0.21, with z along the axis of Vzz. These counts move charge from anions to cations, so they compare only between sites with like neighbours, and to about 0.03 electron. A positive imbalance makes Vzz more positive, but uneven p orbitals, which aren't counted, often outweigh it.", "At La, Si1 and Si2, a coarser mesh of k-points may change the gradient by up to a quarter, or by 0.04 × 10²¹ V/m² where it is small.", "The remaining notes are on the crystal's structure and ground state.", "Spin–orbit coupling takes the ground state's density of states at the Fermi level from 0.74 to 1.15 per eV per atom. So large a change may come from a sharp peak, and is then unreliable."]}, "run_times": {"this_property": ["r²SCAN single point with electric field gradients (6 atoms, 3,136 k-points): 87 s on 4 vCPUs (Intel Xeon).", "r²SCAN single point with electric field gradients on a coarser k-mesh as a check (6 atoms, 1,452 k-points): 32 s on 4 vCPUs (Intel Xeon).", "r²SCAN single point (6 atoms, 640 k-points): 16 s on 4 vCPUs (AMD EPYC).", "Together these used 9.0 vCPU-minutes."]}}